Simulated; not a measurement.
{"formula": "Ca2Pt4AuSi3", "space_group": "P-4m2", "property": "Bader charges", "method": {"name": "r²SCAN, with Bader's analysis of the density", "program": "our DFT code", "known_error": "In our tests on over 100 crystals, our DFT code's and VASP's mean charges of an element differed by 0.01 e in the median, and by about 0.3 e at most, in perchlorates, where our DFT code's match a calculation with all the electrons."}, "notes": ["Sites are numbered by element in the order of the structure's list, and are given only where an element's atoms differ by 0.05 e or more.", "A Bader charge is not an oxidation state: in a salt it's usually smaller, and in an alloy it also counts how the atoms share the space.", "Our own script averages the atoms' charges, and gives any maximum of the density on a bond between two like atoms of a non-metal or metalloid to those atoms.", "Electrons between the atoms, as in an electride, count as an atom's unless the density has a maximum there.", "The values leave out spin–orbit coupling."], "values": {"mean_charges_e": {"Ca": 1.46, "Pt": -1.36, "Au": -0.43, "Si": 0.98}, "charges_of_unlike_sites_e": {"Pt1": -1.29, "Pt2": -1.3, "Pt3": -1.43, "Si1": 0.37, "Si2": 1.29}, "mean_basin_volumes_Å3": {"Ca": 12.9, "Pt": 24.3, "Au": 20.7, "Si": 12.6}}, "structure": {"cell": {"a": 4.174, "c": 10.424}, "sites": [["Ca", "2g", 0, 0.5, 0.2546], ["Pt", "1a", 0, 0, 0], ["Pt", "1b", 0.5, 0.5, 0], ["Pt", "2g", 0, 0.5, 0.6568], ["Au", "1c", 0.5, 0.5, 0.5], ["Si", "1d", 0, 0, 0.5], ["Si", "2g", 0, 0.5, 0.8768]], "relaxed_in": "r²SCAN", "starting_structure": "a calculated one from the Alexandria database"}, "ground_state": {"method": "r²SCAN", "program": "our DFT code", "energy_above_hull_meV_per_atom": 88, "magnetic_order": "none"}, "run_times": {"this_property": ["Our DFT code, r²SCAN single point with Bader charges (10 atoms, 486 k-points): 40 s on 4 vCPUs (AMD EPYC)."]}}